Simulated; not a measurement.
{"formula": "RbDyS2", "space_group": "R-3m", "property": "Seebeck coefficient against doping and temperature", "of": {"carriers": "holes"}, "method": {"name": "Boltzmann equation at a constant relaxation time, on r²SCAN's bands with spin–orbit coupling and without rVV10", "program": "VASP 6.6.1 and BoltzTraP2 26.3.1", "known_error": "In our only tests with gaps over 1 eV in r²SCAN, on three oxides and TiCoSb, whose gaps reach 2.2 eV, it fell short of all 14 measured coefficients, typically by a third."}, "notes": ["The bands are VASP's, with its own PAW files, since our DFT code can't give spin–orbit coupling with the PAW files that we made to hold 4f in the core. So their gap without the coupling can differ from the ground state's.", "BoltzTraP2 interpolated the bands from 162 k-points that symmetry leaves distinct, and misses further points near the edges by about 3 meV.", "Each mass is that of one parabolic band with as many holes and the same conductivity or Seebeck coefficient.", "The values without an axis are for grains of all orientations side by side.", "While one sign of carrier conducts, the coefficient depends on how the relaxation time changes with energy, and not on its length. The second set of values has scattering in proportion to the density of states, which in doped crystals missed measurements by more, nearly always falling short, and sometimes had the wrong sign.", "Doping only moves the Fermi level in the static crystal's bands, which is crude at 10²¹ per cm³. Phonon drag and polarons are left out, and whether the crystal can be so doped or so heated isn't calculated.", "The remaining notes are on the crystal's structure and ground state.", "Dy is calculated as trivalent, with its 4f electrons held in the core, so their moment and levels are left out. Its PAW file is pslibrary's, regenerated with an added f projector that was set by agreement with VASP.", "The gap in r²SCAN+rVV10 is usually too narrow, but the 4f levels that are left out, above all Pr's and Tb's, can really lie inside a wide gap, and make the real one narrower still."], "caution": "Some of these results are doubtful; see the notes after them.", "values": {"net_doping_per_cm3": [1e+18, 1e+19, 1e+20, 1e+21], "seebeck_coefficient_microvolt_per_K": {"300 K": [512, 319, 159, 44], "600 K": [637, 440, 252, 103], "900 K": [713, 515, 322, 158]}, "seebeck_coefficient_with_scattering_by_density_of_states_microvolt_per_K": {"300 K": [416, 226, 78, 2], "600 K": [539, 343, 161, 26], "900 K": [612, 414, 223, 63]}, "seebeck_coefficient_by_axis_microvolt_per_K": {"a": {"300 K": [514, 321, 161, 42], "600 K": [637, 440, 251, 98], "900 K": [710, 512, 318, 153]}, "c": {"300 K": [486, 293, 127, 87], "600 K": [634, 438, 259, 179], "900 K": [754, 557, 368, 218]}}, "conductivity_over_relaxation_time_1e18_per_ohm_m_s": {"300 K": [0.031, 0.3, 2.7, 20], "600 K": [0.024, 0.24, 2.3, 17], "900 K": [0.019, 0.19, 1.8, 15]}, "conductivity_over_relaxation_time_by_axis_1e18_per_ohm_m_s": {"a": {"300 K": [0.043, 0.42, 3.8, 28], "600 K": [0.034, 0.34, 3.2, 24], "900 K": [0.026, 0.26, 2.6, 20]}, "c": {"300 K": [0.0067, 0.065, 0.51, 2.5], "600 K": [0.0044, 0.043, 0.39, 3.2], "900 K": [0.0038, 0.038, 0.37, 3.5]}}, "fermi_level_below_the_valence_band_top_eV": {"300 K": [-0.08, -0.02, 0.06, 0.21], "600 K": [-0.24, -0.12, 0.01, 0.19], "900 K": [-0.43, -0.25, -0.07, 0.15]}, "conductivity_mass_in_electron_masses": {"300 K": [0.92, 0.94, 1.0, 1.4], "600 K": [1.2, 1.2, 1.2, 1.7], "900 K": [1.5, 1.5, 1.5, 1.9]}, "seebeck_mass_in_electron_masses": {"300 K": [1.2, 1.2, 1.4, 1.5], "600 K": [1.5, 1.5, 1.6, 1.9], "900 K": [1.8, 1.8, 1.9, 2.2]}, "highest_power_factor_over_relaxation_time_1e10_W_per_m_K2_s": {"300 K": 7.8, "600 K": 19, "900 K": 37}, "doping_at_that_power_factor_per_cm3": {"300 K": 3e+20, "600 K": 4e+20, "900 K": 1e+21}, "seebeck_coefficient_at_that_power_factor_microvolt_per_K": {"300 K": 111, "600 K": 147, "900 K": 158}, "gap_of_these_bands_eV": 2.6}, "structure": {"cell": {"a": 4.036, "c": 22.828}, "sites": [["Rb", "3a", 0, 0, 0], ["Dy", "3b", 0, 0, 0.5], ["S", "6c", 0, 0, 0.2312]], "relaxed_in": "r²SCAN+rVV10", "starting_structure": "a measured one from the Crystallography Open Database"}, "ground_state": {"method": "r²SCAN+rVV10", "program": "our DFT code", "energy_above_hull_meV_per_atom": 0, "magnetic_order_without_4f_moments": "none"}, "notes_on_the_results": {"notes": ["The bands have a gap of 2.60 eV, against a gap of 2.66 eV without spin–orbit coupling. The 4f electrons of Dy are held in the core. That leaves out their moments, which would scatter the carriers, and their levels, which may lie in the gap and trap them.", "Within 0.3 eV of their top, the valence bands have maxima at Γ (one valley) and at Γ (one valley, 0.08 eV lower).", "The highest power factor is sought among the dopings of 10¹⁷ to 10²¹ per cm³ that give the coefficient the carriers' own sign, and leave the Fermi level within 0.5 eV of the gap. At 900 K it is still rising at one of those limits."]}, "run_times": {"this_property": ["VASP, r²SCAN single point, 2 runs (4 atoms): 16 s (49 k-points, light settings) and 32 s (242 k-points) on 4 vCPUs (AMD EPYC).", "VASP, r²SCAN single point with band energies (4 atoms, 100 k-points, bands at 77 k-points): 56 s on 4 vCPUs (AMD EPYC).", "VASP, r²SCAN+SOC single point with band energies, 3 runs (4 atoms, 100 k-points): from 4.2 min (bands at 45 k-points) to 7.4 min (bands at 108 k-points) on 4 vCPUs (AMD EPYC), summing to 16 min.", "BoltzTraP2, band interpolation and Boltzmann transport (4 atoms, 4 bands, 162 irreducible k-points): 5 s on 4 vCPUs (Intel Xeon).", "BoltzTraP2, band interpolation and search for valleys (4 atoms, 4 bands, 162 irreducible k-points): 3 s on 4 vCPUs (Intel Xeon).", "Together these used 72 vCPU-minutes."]}}